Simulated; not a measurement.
{"formula": "Ba8IrO2", "space_group": "C2/m", "property": "surface energy and work function", "of": {"face": "(0 1 0)", "termination": "2 Ba, with Ba4IrO2 at 1.95 Å beneath it as cut"}, "method": {"name": "r²SCAN+rVV10 on a slab", "program": "dft", "known_error": "In our r²SCAN tests on four faces of Fe and Ni, work functions were 0.25 to 1.0 eV too low, and Fe's mean surface energy matched measurement; other magnets' are untested."}, "notes": ["The slab was started in the crystal's magnetic order, and no other was tried at the face.", "The surface stress is rough: in our test on one face of a metal, it went from 0.8 to 1.9 N/m with the mesh and the thickness.", "Layers, chains or molecules can stay where the learned potential left them, with forces under the limit, so the outer atoms' moves are unsure.", "The cut breaks no bond between nearest neighbours.", "The slab is bare and stoichiometric. A learned potential (PET-OMat) chose its cut and starting positions, from which r²SCAN+rVV10 relaxed it. A reconstruction may have been missed, and no other thickness was tried.", "The values leave out spin–orbit coupling.", "The remaining notes are on the crystal's structure and ground state.", "r²SCAN+rVV10 can give a metal moments that are too large, or that the real one lacks, and can choose the wrong order."], "caution": "The crystal's structure or ground state is in some doubt; see the notes after the results.", "values": {"surface_energy_J_per_m2": 0.3, "work_function_eV": 2.31, "tensile_surface_stress_averaged_over_directions_N_per_m": 0.2, "outer_atoms_move_out_from_slab_middle_A": {"Ba": 0.08}}, "structure": {"cell": {"a": 14.256, "b": 10.226, "c": 7.285, "beta": 90.82}, "sites": [["Ba", "4i", 0.1667, 0, 0.2915], ["Ba", "4i", 0.3608, 0, 0.7252], ["Ba", "8j", 0.1074, 0.1903, 0.7742], ["Ir", "2a", 0, 0, 0], ["O", "4i", 0.1978, 0, 0.6366]], "relaxed_in": "r²SCAN+rVV10", "starting_structure": "a calculated one from the Alexandria database", "slab": {"atoms": 33, "thickness_A": 15.3, "surface_cell": {"a": 7.29, "b": 14.26, "gamma": 89.2}}}, "ground_state": {"method": "r²SCAN+rVV10", "program": "dft", "energy_above_hull_meV_per_atom": 54, "magnetic_order": "ferromagnetic", "kind_of_order_is_decided_in_this_method": false}, "notes_on_the_results": {"notes": ["The remaining notes are on the crystal's structure and ground state.", "The magnetic order is undecided, since no order with opposed spins was tried."]}, "run_times": {"this_property": ["The learned potential PET-OMat, first guess at the structure, which DFT may not use (11 atoms): 8 s on 4 vCPUs (AMD EPYC).", "The learned potential PET-OMat, screening and relaxations of candidate slabs, 3 runs (at most 96 atoms): from 47 s (1 face) to 3.3 min (13 faces) on 16 vCPUs (AMD EPYC), summing to 5.0 min.", "r²SCAN+rVV10 relaxation in a fixed cell (22 atoms, 25 k-points, spin-polarised, cell with vacuum, 6 steps): 11 s on one H100 GPU.", "r²SCAN+rVV10 relaxation in a fixed cell (33 atoms, 15 k-points, spin-polarised, cell with vacuum, 6 steps): 8.4 min on 16 vCPUs (AMD EPYC).", "r²SCAN+rVV10 single point, 2 runs (spin-polarised): 9 s (11 atoms, 448 k-points) and 11 s (22 atoms, 56 k-points, cell with vacuum) on one H100 GPU.", "r²SCAN+rVV10 single point, 2 runs (spin-polarised): 3.5 min (11 atoms, 416 k-points) and 7.4 min (33 atoms, 32 k-points, cell with vacuum) on 16 vCPUs (AMD EPYC).", "r²SCAN+rVV10 relaxation in a fixed cell (22 atoms, 25 k-points, spin-polarised, cell with vacuum, 6 steps): 3.5 min on 16 vCPUs (AMD EPYC).", "r²SCAN+rVV10 single point, 2 runs (spin-polarised): 1.8 min (11 atoms, 441 k-points) and 3.2 min (22 atoms, 49 k-points, cell with vacuum) on 16 vCPUs (AMD EPYC).", "Together these used 8.8 vCPU-hours and 32 s of an H100.", "These runs were for 3 cuts of its faces together."]}}